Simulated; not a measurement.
{"formula": "Hg3Te2Cl2", "space_group": "I2_13", "property": "effective masses", "method": {"name": "r²SCAN+rVV10 without spin–orbit coupling or phonons, as the bare bands' conductivity masses, averaged over each edge's carriers at 300 K", "program": "The DFT code and BoltzTraP2 26.3.1", "known_error": "In our tests against HSE06 with spin–orbit coupling, r²SCAN's mean masses were 8% off for the electrons of 12 semiconductors and 13% off for the holes of nine, which were mostly too light."}, "notes": ["The distance to the next band is the least at one k-point, among the states within 0.1 eV of the edge.", "Spin–orbit coupling on its heavy atoms can change the masses markedly.", "The remaining notes are on the crystal's structure and ground state.", "The gap in r²SCAN+rVV10 is typically 20 to 30% too narrow, by our tests."], "values": {"electron_mass_mₑ": 0.49, "electron_density_of_states_mass_mₑ": 1.4, "effective_density_of_conduction_states_at_300_K_per_cm3": 4.4e+19, "conduction_bottom_at": "Γ", "distance_to_the_next_conduction_band_eV": 0.0, "hole_mass_mₑ": 2.2, "hole_density_of_states_mass_mₑ": 8.9, "effective_density_of_valence_states_at_300_K_per_cm3": 6.7e+20, "valence_top_at": "N", "distance_to_the_next_valence_band_eV": 0.01}, "structure": {"cell": {"a": 9.312}, "sites": [["Hg", "12b", 0.3129, 0, 0.25], ["Te", "8a", 0.2861, 0.2861, 0.2861], ["Cl", "8a", 0.0272, 0.0272, 0.0272]], "relaxed_in": "r²SCAN+rVV10", "starting_structure": "a measured one from the Crystallography Open Database"}, "ground_state": {"method": "r²SCAN+rVV10", "program": "dft", "energy_above_hull_meV_per_atom": 0, "magnetic_order": "none"}, "notes_on_the_results": {"notes": ["Two bands meet at the conduction bottom.", "The remaining notes are on the crystal's structure and ground state.", "An estimate puts this formula's other structure higher. It rests on a stored DFT result in the DFT code's r²SCAN, shifted by a fit to the scale of the DFT code's r²SCAN+rVV10. Only the shift depends on a structure that a learned potential relaxed."]}, "run_times": {"this_property": ["r²SCAN+rVV10 single point with band energies, 2 runs (14 atoms, 3×3×3 k-mesh): 13 s (bands at 1 k-point) and 22 s (bands at 11 k-points) on 4 vCPUs (AMD EPYC).", "r²SCAN+rVV10 single point with band energies, 5 runs (14 atoms, 3×3×3 k-mesh): from 25 s (bands at 86 k-points) to 1.9 min (bands at 320 k-points) on 16 vCPUs (AMD EPYC), summing to 4.5 min.", "BoltzTraP2, band interpolation and Boltzmann transport (14 atoms, 12 bands, 558 irreducible k-points): 12 s on 4 vCPUs (AMD EPYC).", "Together these used 75 vCPU-minutes."]}}